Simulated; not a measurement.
{"formula": "Sc6Zr2O", "space_group": "C2/m", "property": "electric field gradients and quadrupole couplings", "method": {"name": "r²SCAN", "program": "dft", "known_error": "In our tests on 74 crystals, none a known magnet or with a U, 83 quadrupole couplings lay typically 10% from the measured ones, but small ones can be far off, and in four salts with nearly degenerate d orbitals Fe's Mössbauer splittings were mostly 1.6 to 3 times too large."}, "notes": ["The gradients are for atoms at rest. Vzz is the tensor's principal value of largest size. A coupling is the size of eQVzz/h, for the isotope's tabulated quadrupole moment Q (Stone, IAEA, INDC(NDS)-0833, 2021). A site's number counts its element's sites in the structure's order.", "The gradients are those of the magnetic state, whose order, uneven filling of the orbitals or slight distortion can give a site a gradient or an asymmetry that the structure's symmetry forbids. Where it makes a site's atoms differ, the largest is given. An NQR line leaves out the hyperfine field of that order, which would split it."], "caution": "Some of these results are doubtful; see the notes after them.", "values": {"sites": {"Sc1": {"Vzz_1e21_V_per_m2": -1.58, "asymmetry": 0.86, "Vzz_axis": "along b", "isotope": "45Sc", "quadrupole_coupling_size_MHz": 8.43, "highest_NQR_line_MHz": 1.66}, "Sc2": {"Vzz_1e21_V_per_m2": 1.1, "asymmetry": 0.87, "Vzz_axis": "at 18° to its shortest bond (to Sc)", "isotope": "45Sc", "quadrupole_coupling_size_MHz": 5.83, "highest_NQR_line_MHz": 1.15}, "Sc3": {"Vzz_1e21_V_per_m2": 3.81, "asymmetry": 0.37, "Vzz_axis": "at 90° to its shortest bond (to O)", "isotope": "45Sc", "quadrupole_coupling_size_MHz": 20.3, "highest_NQR_line_MHz": 4.29}, "Zr": {"Vzz_1e21_V_per_m2": 7.09, "asymmetry": 0.64, "isotope": "91Zr", "quadrupole_coupling_size_MHz": 30.2, "highest_NQR_line_MHz": 8.47}, "O": {"Vzz_1e21_V_per_m2": 0.88, "asymmetry": 0.96, "isotope": "17O", "quadrupole_coupling_size_MHz": 0.545, "highest_NQR_line_MHz": 0.145}}}, "structure": {"cell": {"a": 11.775, "b": 3.207, "c": 10.168, "beta": 90.94}, "sites": [["Sc", "4i", 0.1676, 0, 0.1257], ["Sc", "4i", 0.4378, 0, 0.6221], ["Sc", "4i", 0.4341, 0, 0.1256], ["Zr", "4i", 0.1765, 0, 0.6227], ["O", "2a", 0, 0, 0]], "relaxed_in": "r²SCAN", "starting_structure": "a calculated one from the Alexandria database"}, "ground_state": {"method": "r²SCAN", "program": "dft", "energy_above_hull_meV_per_atom": 59, "magnetic_order": "antiferromagnetic"}, "notes_on_the_results": {"notes": ["At Zr and O, a coarser mesh of k-points may change the gradient by up to a quarter, or by 0.04 × 10²¹ V/m² where it is small.", "Where the asymmetry is near 1, Vzz's sign and axis say little.", "The remaining notes are on the crystal's structure and ground state.", "DFT often gives a metal weak moments that the real one lacks, so this one's may not be real."]}, "run_times": {"this_property": ["r²SCAN single point with electric field gradients, 2 runs (18 atoms, spin-polarised): 58 s (225 k-points) and 1.8 min (480 k-points) on 16 vCPUs (AMD EPYC)."]}}